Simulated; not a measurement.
{"formula": "YAgO2", "space_group": "R-3m", "property": "elastic stiffness", "method": {"name": "r²SCAN, from the stresses under strains of about 1% with the atoms relaxed, at 0 K", "program": "dft", "known_error": "In our tests of r²SCAN on semiconductors and insulators without moments, the bulk modulus was typically 6% from the measured one (167 crystals), and the shear modulus 4%, mostly too high (57)."}, "notes": ["The constants are the independent ones, in Voigt's notation, with x along a and y in the plane of a and b.", "The first three moduli are a polycrystal's, as Hill's means of Reuss's and Voigt's bounds, and they give the sound speeds and the Debye temperature. The hydrostatic bulk modulus is a single crystal's, in the limit of zero pressure. The minimum conductivity is Cahill's estimate of what vibrations alone would carry in the same solid fully disordered, at high temperature, and isn't the crystal's.", "An elastically stable crystal can still have unstable vibrations.", "The remaining notes are on the crystal's structure and ground state.", "r²SCAN puts Cu's and Ag's filled d levels too high, so such a compound's gap is typically 0.8 to 1.5 eV too narrow, and can close."], "caution": "Some of these results are doubtful; see the notes after them.", "values": {"bulk_modulus_GPa": 116, "shear_modulus_GPa": 30.9, "young_modulus_GPa": 85.2, "poisson_ratio": 0.38, "elastically_stable": true, "elastic_constants_GPa": {"C11": 179, "C12": 62.3, "C13": 78.8, "C33": 265, "C44": 9.6, "C14": -1.2}, "density_g_per_cm3": 5.76, "hydrostatic_bulk_modulus_GPa": 113, "bulk_modulus_bounds_GPa": [113, 118], "shear_modulus_bounds_GPa": [19.4, 42.5], "universal_anisotropy_index": 6.0, "bulk_over_shear_modulus": 3.74, "young_moduli_along_x_y_z_GPa": [146, 146, 214], "linear_compressibilities_along_x_y_z_per_TPa": [3.61, 3.61, 1.63], "longitudinal_sound_speed_km_per_s": 5.22, "transverse_sound_speed_km_per_s": 2.32, "mean_sound_speed_km_per_s": 2.62, "debye_temperature_K": 306, "minimum_lattice_thermal_conductivity_W_per_m_K": 0.85}, "structure": {"cell": {"a": 3.504, "c": 18.614}, "sites": [["Ag", "3a", 0, 0, 0], ["Y", "3b", 0, 0, 0.5], ["O", "6c", 0, 0, 0.1106]], "relaxed_in": "r²SCAN", "starting_structure": "a calculated one from the Open Quantum Materials Database"}, "ground_state": {"method": "r²SCAN", "program": "dft", "energy_above_hull_meV_per_atom": 0, "magnetic_order": "none"}, "notes_on_the_results": {"notes": ["The crystal is so anisotropic that its polycrystal's shear modulus, and what follows from that, is only a rough guide."]}, "run_times": {"this_property": ["r²SCAN relaxation in a fixed cell for the elastic constants, 5 runs (4 atoms, 256 k-points): from 7 s (2 steps) to 11 s (4 steps) on 4 vCPUs (AMD EPYC), summing to 48 s."]}}